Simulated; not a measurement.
{"formula": "GdTiO3", "space_group": "Pnma", "property": "infrared spectrum", "method": {"name": "PBEsol+U (U = 4 eV on Ti), from the harmonic vibrations at Γ and the Born charges", "program": "dft", "known_error": "In our tests of r²SCAN on 200 measured infrared and Raman lines of 41 crystals, half of the frequencies were within 1.6% and nine in ten within 7%, soft ones worst, but no intensity was compared with a measurement; none of those tests was in PBEsol+U."}, "notes": ["By symmetry, the optical modes are 7Ag + 5B1g + 7B2g + 5B3g, seen in Raman spectra alone; 9B1u + 7B2u + 9B3u, seen in infrared spectra alone; and 8Au, seen in neither.", "The lines are at their harmonic, transverse frequencies. Stability away from Γ wasn't calculated. Only some are described one by one, mostly the strongest. Intensities are areas, averaged over directions and for a mole of the formula as it's written. A relative one has the largest as 100, and is null where symmetry forbids the line. Brackets give the direction of the field that is absorbed. Only the main shares of the kinetic energy are given. A line with no motion named may still stretch bonds.", "The remaining notes are on the crystal's structure and ground state.", "In our tests on oxides, the gap in r²SCAN with a U missed measured ones by 0.5 eV on average, and was about as often too wide as too narrow.", "r²SCAN+U can choose the wrong magnetic order, or give one to a crystal that really has none."], "caution": "Some of these results are doubtful; see the notes after them.", "structure": {"cell": {"a": 5.745, "b": 7.659, "c": 5.391}, "sites": [["Gd", "4c", 0.0733, 0.25, 0.478], ["Ti", "4a", 0, 0, 0], ["O", "4c", 0.4644, 0.25, 0.6156], ["O", "8d", 0.1921, 0.5551, 0.6934]], "relaxed_in": "r²SCAN+U (U = 1.4 eV on Ti)", "starting_structure": "a calculated one from the Materials Project"}, "values": {"infrared_active_lines": 25, "strongest_line_cm-1": 359, "its_intensity_km_per_mol": 785, "total_intensity_km_per_mol": 4873, "highest_polar_longitudinal_frequency_cm-1": 649, "lines": [{"frequency_cm-1": 87, "symmetry": "Au", "relative_intensity": null, "raman_active": false, "kinetic_energy": "Gd 90%"}, {"frequency_cm-1": 153, "symmetry": "B2u (∥ b)", "relative_intensity": 33, "raman_active": false, "kinetic_energy": "O 48%, Gd 30%, Ti 22%"}, {"frequency_cm-1": 311, "symmetry": "B2u (∥ b)", "relative_intensity": 49, "raman_active": false, "kinetic_energy": "Ti 53%, O 45%"}, {"frequency_cm-1": 359, "symmetry": "B3u (∥ a)", "relative_intensity": 100, "raman_active": false, "kinetic_energy": "Ti 51%, O 48%"}, {"frequency_cm-1": 375, "symmetry": "B2u (∥ b)", "relative_intensity": 64, "raman_active": false, "kinetic_energy": "O 71%, Ti 28%", "motion": "stretches Ti–O"}, {"frequency_cm-1": 411, "symmetry": "B1u (∥ c)", "relative_intensity": 98, "raman_active": false, "kinetic_energy": "O 55%, Ti 44%", "motion": "stretches Ti–O"}, {"frequency_cm-1": 500, "symmetry": "B3u (∥ a)", "relative_intensity": 53, "raman_active": false, "kinetic_energy": "O 90%", "motion": "stretches Ti–O"}, {"frequency_cm-1": 521, "symmetry": "B2u (∥ b)", "relative_intensity": 51, "raman_active": false, "kinetic_energy": "O 93%", "motion": "stretches Ti–O"}, {"frequency_cm-1": 523, "symmetry": "B1u (∥ c)", "relative_intensity": 38, "raman_active": false, "kinetic_energy": "O 90%", "motion": "stretches Ti–O"}, {"frequency_cm-1": 651, "symmetry": "B3g", "relative_intensity": null, "raman_active": true, "kinetic_energy": "O 100%", "motion": "stretches Ti–O"}], "all_absorbing_lines_cm-1": [108, 120, 153, 178, 194, 203, 264, 291, 299, 311, 311, 327, 336, 339, 359, 375, 400, 411, 437, 483, 486, 500, 521, 523, 529], "their_relative_intensities": [1, 0, 33, 32, 1, 22, 6, 5, 12, 49, 15, 8, 10, 1, 100, 64, 4, 98, 15, 3, 0, 53, 51, 38, 0]}, "ground_state": {"method": "r²SCAN+U", "program": "dft", "energy_above_hull_meV_per_atom": 0, "magnetic_order": "ferrimagnetic"}, "notes_on_the_results": {"notes": ["Perturbation theory here doesn't take r²SCAN+U with spin, so the crystal was relaxed again in PBEsol+U, with a U of 4 eV on Ti. These results are for that crystal, and the structure that is given is the one from which it began. The new cell is 0.8% smaller, and its gap on the k-mesh is 1.60 eV.", "The second strongest line, at 411 cm⁻¹, is 98% as strong as the strongest, so a small error could make them change places.", "The Born charges, as means over directions and each element's atoms, are 4.13 for Gd, 3.56 for Ti and −2.56 for O.", "The remaining notes are on the crystal's structure and ground state.", "The lowest calculated mixture of competing phases rests on the fitted energy of Ti, with which that metal's compounds are usually off by 0.1 eV for each of its atoms, and seldom by over 0.3. Alloys and other metal-rich compounds of Ti are left out in r²SCAN+U, and one of them might lower the mixture."]}, "run_times": {"this_property": ["PBEsol+U single point, 4 runs (20 atoms, spin-polarised): from 6 s (24 k-points, light settings) to 13 s (36 k-points) on 4 vCPUs (AMD EPYC), summing to 39 s.", "PBEsol+U single point (20 atoms, 180 k-points, spin-polarised): 42 s on 16 vCPUs (AMD EPYC).", "PBEsol+U search for the lowest filling of the orbitals, 2 runs (20 atoms, 18 k-points, spin-polarised, light settings): 6 to 63 s each on 4 vCPUs (AMD EPYC).", "PBEsol+U relaxation (20 atoms, 36 k-points, spin-polarised, 6 steps): 54 s on 4 vCPUs (AMD EPYC).", "PBEsol+U single point with band energies, 2 runs (20 atoms, 180 k-points, spin-polarised): 43 s (bands at 30 k-points) and 54 s (bands at 74 k-points) on 16 vCPUs (AMD EPYC).", "PBEsol+U DFPT Γ-point phonons, permittivity and Born charges with their ground state (20 atoms, 72 k-points, 288-point k-mesh for the field's response in a reduced basis, spin-polarised): 31 min on 16 vCPUs (AMD EPYC).", "Together these used 8.9 vCPU-hours."]}}